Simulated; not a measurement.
{"formula": "BaSr2Zn2", "space_group": "C2/m", "property": "magnetic ground state among collinear orders", "method": {"name": "r²SCAN", "program": "dft", "known_error": "On metals with no moment on V to Ni or in an f shell in our tests, it told rightly whether a magnet has a net moment or is an antiferromagnet in 4 of 7, gave moments to 7 of 18 that have no magnetic order, and made weak magnets' moments several times too large. Its competing phases and elements may have used any of our builds. Put on one zero, their energies agreed within 0.13 meV per atom in nine of ten, but about one magnetic run in fifty ended in another state."}, "notes": ["The moments are spins alone, and a site's is that within a sphere whose radius is about 0.4 of its atom's shortest bond.", "The polarisation is averaged over about 0.1 eV.", "r²SCAN can give a metal moments that are too large, or that the real one lacks, and can choose the wrong order."], "caution": "Some of these results are doubtful; see the notes after them.", "values": {"magnetic_order": "ferromagnetic", "kind_of_order_is_decided_in_this_method": false, "net_moment_μB_per_formula_unit": 0.22, "magnetisation_T": 0.013, "site_moments_μB": {"Ba": 0.08}, "spin_polarisation_at_fermi_level_percent": 18, "list_of_orders": [{"order": "parallel spins", "energy_meV_per_magnetic_atom": -47}, {"order": "no moments", "energy_meV_per_magnetic_atom": 0}]}, "structure": {"cell": {"a": 13.927, "b": 4.508, "c": 6.264, "beta": 100.26}, "sites": [["Ba", "2a", 0, 0, 0], ["Sr", "4i", 0.3525, 0, 0.4295], ["Zn", "4i", 0.2638, 0, 0.9149]], "relaxed_in": "r²SCAN", "starting_structure": "a calculated one from the Alexandria database"}, "ground_state": {"method": "r²SCAN", "program": "dft", "energy_above_hull_meV_per_atom": null}, "notes_on_the_results": {"notes": ["By their coarse meshes of k-points, the list's energies can be several meV off.", "The magnetic order is undecided, since no order with opposed spins was tried. The values are for parallel spins.", "This is the lowest state found from two collinear starts. The list's distances and energies, per Ba, are from rougher runs with fewer k-points, on the structure relaxed from parallel spins. With the two compared states relaxed and with the full k-points, the best other state lies 44 meV per Ba higher."]}}